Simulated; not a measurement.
{"formula": "KAuBr4", "space_group": "P2_1/c", "property": "band gap under pressure", "method": {"name": "r²SCAN+rVV10, from cells of slightly less and more volume with the shape and atoms relaxed, at 0 K", "program": "dft", "known_error": "In our tests of r²SCAN on nine mostly stiff crystals without moments, the gap's dE/d ln V was on average 1.0 eV from the measured one and its dE/dP 7 meV per GPa, though a soft crystal's error per GPa can be many times that."}, "notes": ["The slopes leave out spin–orbit coupling, which can change them."], "caution": "The crystal's structure or ground state is in some doubt; see the notes after the results.", "structure": {"cell": {"a": 8.97, "b": 6.611, "c": 12.769, "beta": 97.94}, "sites": [["K", "4e", 0.204, 0.0581, 0.6805], ["Au", "2a", 0, 0, 0], ["Au", "2b", 0.5, 0, 0], ["Br", "4e", 0.0973, 0.5561, 0.6871], ["Br", "4e", 0.1417, 0.7037, 0.9542], ["Br", "4e", 0.328, 0.2337, 0.4242], ["Br", "4e", 0.4925, 0.6591, 0.3261]], "relaxed_in": "r²SCAN+rVV10", "starting_structure": "a measured one from the Crystallography Open Database"}, "values": {"gap_slope_with_pressure_meV_per_GPa": -81.9, "gap_slope_with_log_volume_eV": 1.26, "least_direct_gap_slope_with_log_volume_eV": 1.26, "hydrostatic_bulk_modulus_GPa": 15.4}, "ground_state": {"method": "r²SCAN+rVV10", "program": "dft", "energy_above_hull_meV_per_atom": 0, "band_gap_eV": 0.96, "band_gap_with_spin_orbit_eV": 0.93, "magnetic_order": "none"}, "notes_on_the_results": {"notes": ["With 2% less and more volume (steps of 0.02 in ln V), and the shape and atoms relaxed, the pressure changes by +0.33 and −0.29 GPa, which is a bulk modulus of 15.4 GPa. Each 1% of volume changes a by 0.49%, b by 0.27% and c by 0.22%, and the angles too.", "The r²SCAN+rVV10 gap changes by −24 meV when squeezed and by +26 meV when stretched, so dE/d ln V is 1.26 eV and dE/dP is −81.9 meV per GPa.", "The gap stays direct, so the least direct gap has nearly the same slope.", "The remaining notes are on the crystal's structure and ground state.", "In our tests on compounds of Rh, Ir, Pd, Pt or Au with oxygen or a halogen, so narrow a gap in r²SCAN+rVV10 was typically 45 to 65% narrower than HSE06's, which may itself be too wide."]}, "run_times": {"this_property": ["r²SCAN+rVV10 relaxation in a fixed cell, 9 runs (24 atoms, 60 k-points): from 17 s (1 step) to 38 s (5 steps) on 16 vCPUs (AMD EPYC), summing to 4.2 min.", "r²SCAN+rVV10 single point with band energies, 3 runs (24 atoms, 36 k-points, bands at 26 k-points): 16 s each on 16 vCPUs (AMD EPYC), summing to 48 s.", "Together these used 80 vCPU-minutes."]}}